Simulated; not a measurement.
{"formula": "CaCr2O(PO4)2", "space_group": "Pnma", "property": "band gap", "method": {"name": "HSE06, without phonons or spin–orbit coupling", "program": "dft", "known_error": "In our tests on 44 magnetic insulators of 3d metals, HSE06 missed the measured gap, mostly an edge of absorption, by 0.7 eV on average, and was usually too wide."}, "notes": ["Excitations within a partly filled d shell can absorb light far below this gap.", "The remaining notes are on the crystal's structure and ground state.", "r²SCAN+U can choose the wrong magnetic order, or give one to a crystal that really has none."], "caution": "The crystal's structure or ground state is in some doubt; see the notes after the results.", "values": {"band_gap_eV": 3.81, "gap_type": "direct", "valence_top_at": "Γ", "conduction_bottom_at": "Γ", "least_direct_gap_eV": 3.81, "sizes_of_the_largest_moments_within_atomic_spheres_μB": {"Cr": 2.51}}, "structure": {"cell": {"a": 14.172, "b": 6.358, "c": 7.235}, "sites": [["Ca", "4c", 0.218, 0.25, 0.1098], ["Cr", "4a", 0, 0, 0], ["Cr", "4c", 0.1231, 0.25, 0.648], ["P", "4c", 0.3109, 0.25, 0.6103], ["P", "4c", 0.4324, 0.25, 0.135], ["O", "4c", 0.0058, 0.25, 0.5127], ["O", "4c", 0.0578, 0.25, 0.8763], ["O", "4c", 0.2375, 0.25, 0.4522], ["O", "4c", 0.2477, 0.25, 0.7845], ["O", "4c", 0.4813, 0.25, 0.3291], ["O", "8d", 0.1271, 0.5522, 0.1089], ["O", "8d", 0.1346, 0.5603, 0.6286]], "relaxed_in": "r²SCAN+U (U = 1 eV on Cr)", "starting_structure": "a calculated one from the Materials Project"}, "ground_state": {"method": "r²SCAN+U", "program": "dft", "energy_above_hull_meV_per_atom": 0, "band_gap_eV": 2.21, "magnetic_order": "ferromagnetic", "kind_of_order_is_decided_in_this_method": false}, "notes_on_the_results": {"notes": ["Both edges belong to the majority spin.", "The remaining notes are on the crystal's structure and ground state.", "The magnetic order is undecided, since the lowest states are too close to rank with confidence."]}, "run_times": {"this_property": ["HSE06 single point with band energies (56 atoms, 18 k-points, bands at 6 k-points, spin-polarised): 2.0 min on 32 vCPUs (AMD EPYC)."]}}